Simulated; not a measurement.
{"material": "amorphous SiO₂/largely crystalline HfO₂ with an oxide layer of 50% Nd and 50% Sc, at 3.6×10¹⁴ cations/cm²", "family": "thinner and thicker dipole layers between amorphous silica and largely crystalline hafnia", "design": {"dopant": "Sc", "codopant": "Nd", "share": 50, "cations": 4}, "added_cations_1e14_per_cm2": {"Nd": 1.81, "Sc": 1.81}, "method": "Learned potentials made this structure. NEP89 quenched the two films, and PET-MAD relaxed them, and then, with every mass set to 25 u, melted the middle of the stack at 5000 K, held it at 3200 K for 4.5 ps, cooled it to 1400 K in 9 ps and then to 100 K, and relaxed it. r²SCAN in our DFT code at 500 eV (PAW, Γ point, dipole correction) then relaxed it for up to 12 steps, towards 0.12 eV/Å. Atoms tagged 0 stayed where the potentials put them, and those tagged 2 moved as one body. The undoped stacks' and crystalline oxides' values were calculated beforehand in our DFT code, with the same PAW files. A threshold shift is the vacuum step of a blank, which is the same stack with a layer of HfO₂, less this stack's. The learned potential is poor for open 4f shells, so it melted La in place of Nd, and only the DFT relaxation tells the two apart. There Nd is trivalent, with its 4f electrons held in the core, so their levels are left out of the gap. The blank's layer has as many cations as this one. What HSE06 adds to the blank is taken from a blank with eight. No cell was tested for whether bonds still join the silica to the hafnia.", "check_against_measurements": "At this dose the method failed its check. With La, Al and Y, mean shifts from the blank were 0.165 V off, where predicting no shift gives 0.166, though the three came out in the measured order. From the stack with no layer, which wasn't the check's zero, they were 0.05 V off. The measured values were interpolated or scaled from other doses, and the other elements and quantities are unchecked at this one. No measured shift was compared for Nd. Measured with Sc alone, in other stacks: −0.05 V for a whole film of its oxide, with fixed charge taken out (Adachi et al., ECS Transactions 11(4), 157, 2007).", "limits": "There is no silicon channel, gate metal or fixed charge, and the layer was put at the interface by hand. The potentials have no explicit long-range electrostatics. PET-MAD's energies favour large dipoles more than r²SCAN's do, so it probably exaggerates differences between layers. The slab's free faces can set its gap. The melt's height is fixed by an assumed volume for each oxide, which the added thickness mostly repeats.", "note": "This is one small glass. Its step scatters from glass to glass by 0.6 to 1.2 V, depending on the layer, so only the mean of many is a prediction. A state's shares are as our DFT code divides it among the atoms, and another division would give other shares.", "caution": "Some of these results are doubtful; see the notes after them.", "zero_of_the_shifts": "The blank only adds HfO₂ to HfO₂, which should shift nothing, yet its vacuum step lies 0.21 ± 0.05 V from that of the stack with no layer, for an unknown cause. So the zero of these shifts is unsure by about that much, and those from the blank were mostly more negative than the measured ones.", "threshold_shift_of_all_cells_V": {"mean": -0.239, "standard_error": 0.07, "cells": 127, "mean_from_the_stack_with_no_layer": -0.028}, "r2SCAN": {"vacuum_step_hafnia_less_silica_eV": -1.303, "slab_gap_eV": 4.35, "highest_filled_state_shares": {"O": 0.95, "Si": 0.0, "Hf": 0.05, "Nd": 0.0, "Sc": 0.0}, "lowest_empty_state_shares": {"O": 0.45, "Si": 0.01, "Hf": 0.5, "Nd": 0.03, "Sc": 0.01}, "threshold_shift_V": 0.304, "largest_force_left_eV_per_angstrom": 0.111, "dopants": {"Nd": {"effective_coordination_number": 5.73, "oxygen_bond_angstrom": 2.411, "share_of_its_oxygens_on_Si": 0.55, "share_of_its_oxygens_on_Hf": 0.64}, "Sc": {"effective_coordination_number": 4.91, "oxygen_bond_angstrom": 2.071, "share_of_its_oxygens_on_Si": 0.27, "share_of_its_oxygens_on_Hf": 0.82}}, "Si_O_Si_bridges": 41, "oxygens_on_one_Si": 14, "O_O_bonds": 0}, "structure_from_the_learned_potentials": {"cell_angstrom": [10.5, 10.5, 28.0], "elements": "O O Si O O O O Si Si O O Si O O O Si O O Si Si Si O O Si O O O Si O O Si Si O O O O O Si Si O O O Si Si O O Si O O Si O O O O O O O O O Si O Si Si O O O O Si Si O O Si O Hf O Hf O Hf Hf O O Hf Hf O O O O Hf O O O O O O O Hf O Hf O Hf O Hf O O Hf O O Hf O O O Hf O Hf O O O O O Hf O O O Hf O O O O Hf Hf O Hf Hf Hf O O O Hf O O O O O Hf O Nd Sc Sc O O O O Nd O", "tags": "0111010001010011100100100000110011000100101011101110101000011010111101111122111211212222112221121111121221112222222211111211121212211212222112221111111111", "positions_angstrom": [[2.293, 9.936, 7.316], [7.924, 0.455, 9.943], [8.82, 0.698, 16.407], [2.613, 5.865, 10.821], [10.026, 10.475, 7.521], [9.551, 8.943, 11.089], [7.614, 9.796, 6.212], [3.198, 8.731, 6.721], [0.568, 2.601, 8.789], [5.396, 10.433, 13.454], [9.346, 1.275, 5.424], [4.541, 10.332, 12.076], [1.461, 1.271, 8.797], [9.196, 4.045, 5.556], [3.65, 5.236, 13.566], [6.717, 6.233, 9.848], [6.87, 7.217, 18.092], [6.15, 9.936, 8.368], [1.002, 10.329, 8.215], [7.249, 3.938, 11.871], [3.392, 6.002, 7.598], [3.493, 7.612, 7.874], [8.957, 6.7, 12.33], [0.441, 7.893, 5.921], [5.853, 1.203, 6.406], [0.282, 7.858, 7.563], [1.754, 5.787, 7.664], [6.083, 5.442, 6.863], [7.884, 7.335, 9.944], [5.36, 0.291, 10.764], [0.398, 6.431, 8.373], [9.341, 2.633, 6.345], [7.28, 4.897, 10.58], [3.799, 3.691, 11.135], [2.081, 8.043, 5.649], [0.166, 2.857, 7.247], [4.703, 9.292, 6.24], [2.924, 4.518, 9.985], [6.062, 10.117, 6.751], [10.09, 9.16, 5.34], [1.176, 2.184, 13.395], [6.029, 2.026, 8.867], [5.643, 7.761, 12.139], [9.2, 10.286, 6.116], [1.052, 9.427, 9.542], [1.55, 3.73, 9.504], [2.627, 1.475, 13.39], [9.614, 5.577, 7.777], [9.474, 1.356, 12.066], [4.185, 3.937, 12.701], [9.716, 2.456, 9.703], [6.267, 6.156, 8.306], [7.084, 8.583, 12.083], [4.55, 5.86, 6.396], [3.13, 0.627, 12.085], [10.116, 6.56, 5.409], [7.469, 5.895, 6.09], [5.995, 3.833, 6.867], [8.076, 2.392, 7.324], [6.348, 0.557, 9.53], [10.279, 1.06, 16.932], [9.087, 5.544, 6.201], [8.707, 1.656, 10.695], [3.85, 4.76, 8.567], [1.402, 8.283, 11.906], [5.651, 7.277, 13.679], [5.556, 6.7, 10.918], [0.505, 8.389, 10.606], [6.465, 2.39, 7.349], [7.399, 2.492, 11.24], [0.307, 6.885, 9.905], [8.409, 7.878, 11.38], [2.19, 3.95, 16.057], [8.125, 8.788, 18.46], [4.646, 0.548, 20.651], [8.138, 1.81, 22.23], [1.35, 9.086, 17.089], [1.001, 7.659, 18.446], [2.459, 5.884, 15.433], [6.384, 2.961, 22.658], [5.157, 3.48, 16.279], [4.392, 6.017, 18.532], [9.884, 4.396, 21.127], [9.964, 3.88, 15.225], [4.646, 5.798, 20.645], [9.891, 0.52, 22.604], [1.135, 0.554, 20.646], [4.64, 7.058, 22.227], [7.65, 4.568, 16.832], [9.463, 7.19, 18.482], [9.894, 8.211, 22.656], [8.142, 8.526, 20.843], [4.643, 8.525, 20.838], [6.399, 9.722, 19.01], [1.377, 2.58, 18.182], [4.639, 1.81, 22.23], [5.871, 4.116, 12.777], [6.486, 3.042, 17.603], [8.308, 9.634, 16.641], [0.399, 3.999, 17.097], [2.93, 0.813, 17.186], [1.136, 1.811, 22.228], [2.845, 7.806, 14.787], [1.135, 3.278, 20.837], [1.137, 7.061, 22.223], [2.81, 9.871, 19.117], [1.025, 6.069, 16.991], [9.512, 5.71, 13.954], [6.395, 0.52, 22.601], [4.638, 3.272, 20.835], [2.888, 5.768, 22.589], [9.891, 9.648, 21.13], [8.134, 5.804, 20.646], [2.887, 4.391, 21.124], [8.136, 3.277, 20.839], [1.13, 5.801, 20.643], [4.979, 1.938, 18.377], [3.328, 4.424, 18.797], [6.329, 4.586, 19.014], [1.178, 0.547, 18.348], [8.195, 6.619, 15.012], [2.888, 8.208, 22.655], [3.767, 2.638, 13.562], [4.595, 0.029, 18.431], [7.684, 1.576, 17.12], [6.389, 5.768, 22.603], [9.772, 4.44, 18.76], [6.388, 8.21, 22.66], [2.92, 9.5, 15.84], [6.394, 9.644, 21.132], [8.146, 0.553, 20.648], [9.767, 2.316, 13.75], [8.111, 5.633, 18.469], [6.387, 4.395, 21.129], [8.767, 0.924, 14.79], [9.886, 2.962, 22.656], [2.888, 0.519, 22.597], [8.14, 7.058, 22.231], [2.887, 2.96, 22.655], [2.911, 7.233, 18.758], [10.085, 9.6, 18.995], [1.14, 8.528, 20.833], [9.885, 5.77, 22.599], [2.891, 9.644, 21.13], [4.826, 9.542, 16.556], [6.594, 9.19, 14.826], [3.333, 2.887, 17.361], [2.507, 6.891, 12.514], [8.501, 4.038, 13.001], [4.301, 8.677, 11.925], [2.584, 0.39, 14.572], [1.018, 6.034, 13.924], [6.105, 5.386, 15.125], [4.264, 6.075, 16.496]]}, "structure_after_r2SCAN": {"cell_angstrom": [10.5, 10.5, 28.0], "elements": "O O Si O O O O Si Si O O Si O O O Si O O Si Si Si O O Si O O O Si O O Si Si O O O O O Si Si O O O Si Si O O Si O O Si O O O O O O O O O Si O Si Si O O O O Si Si O O Si O Hf O Hf O Hf Hf O O Hf Hf O O O O Hf O O O O O O O Hf O Hf O Hf O Hf O O Hf O O Hf O O O Hf O Hf O O O O O Hf O O O Hf O O O O Hf Hf O Hf Hf Hf O O O Hf O O O O O Hf O Nd Sc Sc O O O O Nd O", "tags": "0111010001010011100100100000110011000100101011101110101000011010111101111122111211212222112221121111121221112222222211111211121212211212222112221111111111", "positions_angstrom": [[2.293, 9.936, 7.316], [7.998, 0.395, 9.782], [9.088, 0.466, 16.092], [2.652, 5.814, 10.761], [10.026, 10.475, 7.521], [9.572, 8.888, 11.101], [7.614, 9.796, 6.212], [3.198, 8.731, 6.721], [0.568, 2.601, 8.789], [5.198, 10.09, 13.483], [9.346, 1.275, 5.424], [4.571, 10.133, 11.984], [1.461, 1.271, 8.797], [9.196, 4.045, 5.556], [3.769, 5.035, 13.398], [6.82, 6.104, 9.8], [7.11, 6.959, 17.798], [6.15, 9.936, 8.368], [1.002, 10.329, 8.215], [7.362, 3.803, 11.739], [3.392, 6.002, 7.598], [3.493, 7.612, 7.874], [9.049, 6.554, 12.205], [0.441, 7.893, 5.921], [5.853, 1.203, 6.406], [0.282, 7.858, 7.563], [1.754, 5.787, 7.664], [6.083, 5.442, 6.863], [7.949, 7.242, 9.883], [5.544, 0.209, 10.831], [0.398, 6.431, 8.373], [9.341, 2.633, 6.345], [7.421, 4.727, 10.421], [3.844, 3.577, 10.991], [2.081, 8.043, 5.649], [0.166, 2.857, 7.247], [4.703, 9.292, 6.24], [2.933, 4.471, 9.942], [6.062, 10.117, 6.751], [10.09, 9.16, 5.34], [1.314, 2.203, 13.023], [6.029, 2.026, 8.867], [5.7, 7.594, 12.047], [9.2, 10.286, 6.116], [1.046, 9.427, 9.531], [1.537, 3.728, 9.486], [2.67, 1.338, 13.117], [9.614, 5.577, 7.777], [9.612, 1.177, 11.886], [4.284, 3.749, 12.537], [9.702, 2.494, 9.661], [6.267, 6.156, 8.306], [7.138, 8.441, 12.032], [4.55, 5.86, 6.396], [3.17, 0.43, 11.852], [10.116, 6.56, 5.409], [7.469, 5.895, 6.09], [5.995, 3.833, 6.867], [8.076, 2.392, 7.324], [6.394, 0.549, 9.515], [10.591, 0.742, 16.532], [9.087, 5.544, 6.201], [8.779, 1.545, 10.588], [3.85, 4.76, 8.567], [1.464, 8.303, 11.876], [5.717, 7.097, 13.569], [5.674, 6.466, 10.904], [0.538, 8.384, 10.601], [6.465, 2.39, 7.349], [7.468, 2.32, 11.208], [0.336, 6.879, 9.904], [8.478, 7.763, 11.319], [2.467, 3.743, 15.709], [8.414, 8.517, 18.094], [4.948, 0.277, 20.248], [8.44, 1.539, 21.827], [1.739, 8.826, 16.687], [1.299, 7.451, 18.081], [2.7, 5.694, 15.163], [6.686, 2.69, 22.256], [5.427, 3.224, 15.86], [4.689, 5.804, 18.177], [10.186, 4.125, 20.724], [10.19, 3.738, 14.992], [4.948, 5.527, 20.242], [10.193, 0.248, 22.201], [1.437, 0.282, 20.243], [4.942, 6.786, 21.824], [7.874, 4.366, 16.405], [9.741, 6.929, 18.056], [10.196, 7.94, 22.254], [8.444, 8.255, 20.44], [4.945, 8.254, 20.435], [6.7, 9.472, 18.624], [1.693, 2.297, 17.803], [4.941, 1.539, 21.827], [5.97, 3.981, 12.614], [6.767, 2.806, 17.196], [8.548, 9.406, 16.282], [0.72, 3.762, 16.798], [3.267, 0.559, 16.781], [1.438, 1.54, 21.826], [3.062, 7.617, 14.43], [1.437, 3.006, 20.434], [1.439, 6.79, 21.82], [3.119, 9.612, 18.72], [1.304, 5.823, 16.724], [9.64, 5.606, 13.839], [6.697, 0.249, 22.198], [4.94, 3.001, 20.432], [3.19, 5.497, 22.186], [10.193, 9.377, 20.727], [8.436, 5.532, 20.243], [3.189, 4.12, 20.722], [8.438, 3.006, 20.436], [1.432, 5.53, 20.24], [5.282, 1.691, 17.963], [3.636, 4.181, 18.39], [6.635, 4.296, 18.622], [1.497, 0.273, 17.936], [8.289, 6.588, 14.818], [3.19, 7.937, 22.252], [3.912, 2.398, 13.334], [4.904, -0.223, 18.049], [8.05, 1.361, 16.923], [6.691, 5.497, 22.2], [10.031, 4.171, 18.401], [6.69, 7.939, 22.257], [3.239, 9.368, 15.374], [6.696, 9.372, 20.73], [8.448, 0.282, 20.245], [9.925, 2.213, 13.517], [8.388, 5.385, 18.065], [6.689, 4.124, 20.726], [8.927, 0.797, 14.509], [10.188, 2.691, 22.254], [3.19, 0.248, 22.194], [8.442, 6.787, 21.828], [3.189, 2.689, 22.252], [3.194, 6.974, 18.441], [10.408, 9.313, 18.588], [1.442, 8.257, 20.43], [10.187, 5.498, 22.196], [3.193, 9.373, 20.727], [5.13, 9.256, 16.218], [6.837, 8.905, 14.611], [3.643, 2.634, 16.951], [2.56, 6.874, 12.418], [8.597, 3.936, 12.874], [4.379, 8.49, 11.696], [2.442, 0.269, 14.29], [1.122, 5.94, 13.757], [6.266, 5.172, 14.82], [4.53, 5.878, 16.153]]}, "notes_on_the_results": {"known_limit": "Where our DFT code holds a lanthanide's 4f shell in the core, it uses pslibrary's PAW files with an added f projector. That projector was set by agreement with VASP, so a repeat in VASP isn't wholly independent. "}, "run_times": ["melt and quench of 2 cells with the learned potential PET-MAD, 64 runs (154 atoms): 2,997 to 4,966 s each on 4 vCPUs (AMD EPYC, Intel Xeon).", "r²SCAN relaxation in our DFT code, 128 runs (154 atoms): 98 to 805 s each on 16 vCPUs (AMD EPYC, Intel Xeon).", "HSE06 single point in our DFT code, 4 runs (154 atoms): 372 to 585 s each on 16 vCPUs (AMD EPYC)."]}